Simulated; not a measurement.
{"formula": "Sr2CaTeO6", "space_group": "Fm-3m", "property": "refractive index and optical absorption", "method": {"name": "r²SCAN by independent particles, moved to HSE06's gap, without excitons, local fields, phonons or spin–orbit coupling", "program": "dft", "known_error": "In our tests on 54 crystals with direct gaps over 1.2 eV, it missed the refractive index measured below the gap by 3% on average, while Abbe numbers were about a quarter too high, and absorption near the edge was often only half the measured."}, "notes": ["If p, d or f levels of Te form a band edge, spin–orbit coupling mixes them, which can brighten a weak or forbidden transition, though not one that parity forbids.", "The remaining notes are on the crystal's structure and ground state.", "The gap in r²SCAN is typically 20 to 30% too narrow, by our tests."], "structure": {"cell": {"a": 8.251}, "sites": [["Sr", "8c", 0.25, 0.25, 0.25], ["Ca", "4a", 0, 0, 0], ["Te", "4b", 0.5, 0.5, 0.5], ["O", "24e", 0.2684, 0, 0]], "relaxed_in": "r²SCAN", "starting_structure": "a calculated one from the Open Quantum Materials Database"}, "values": {"refractive_index_at_long_wavelengths": 1.82, "electronic_permittivity": 3.31, "refractive_index_at_589_nm": 1.84, "abbe_number": 51, "onset_of_direct_absorption_at_1_per_μm_eV": 6.27, "onset_above_band_gap_eV": 0.95, "onset_of_direct_absorption_at_10_per_μm_eV": 6.73, "direct_absorption_at_589_nm_per_μm": 0, "efficiency_of_an_ideal_solar_cell_0.5_μm_thick_by_direct_absorption_percent": 0.0}, "ground_state": {"method": "r²SCAN", "program": "dft", "energy_above_hull_meV_per_atom": 45, "magnetic_order": "none"}, "notes_on_the_results": {"notes": ["Every transition is moved up by 1.00 eV, which makes the least direct gap 5.32 eV, as in HSE06. That is also its band gap.", "The transition across r²SCAN's least direct gap, at Γ, is forbidden or nearly so: its Kane energy 2|p|²/m is under 0.01 eV. The first transition at that point whose mean Kane energy is 1 eV or more lies 0.96 eV higher.", "Direct absorption that is under 1 per μm, but can still matter in a thick piece, begins at the least direct gap of 5.32 eV.", "Up to 12 eV, the mean ε₂, smoothed by 0.1 eV, has peaks of 4.8 at 8.6 eV and 4.7 at 11.0 eV.", "The onsets share the error of HSE06's gap. In our tests on crystals other than halides to which it gave 4 to 6 eV, HSE06 missed 14 measured band gaps by 0.4 eV on average, nearly always too narrow, and 28 edges of absorption by as much, either way.", "The remaining notes are on the crystal's structure and ground state.", "The crystal lies 45 meV per atom above another structure of this formula, a measured one (COD 1536761) in space group P2_1/c."]}, "run_times": {"this_property": ["HSE06 single point (10 atoms, 4×4×4 k-mesh): 9 s on 16 vCPUs (AMD EPYC).", "r²SCAN single point with independent-particle optics (10 atoms, 5×5×5 k-mesh, 87 bands, k·p interpolation between the k-points): 27 s on 4 vCPUs (Intel Xeon).", "r²SCAN single point with independent-particle optics (10 atoms, 5×5×5 k-mesh, 1 k-point for the optics, 33 empty bands): 6 s on 4 vCPUs (Intel Xeon).", "Together these used 4.6 vCPU-minutes."]}}